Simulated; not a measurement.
{"formula": "CaLa2S2F4", "space_group": "I4/mmm", "property": "orbital make-up of the electronic states", "method": {"name": "r²SCAN, with Löwdin's projections of the states", "program": "our DFT code", "known_error": "In our tests on 61 crystals, our DFT code and VASP agreed within 0.05 eV on a centre and 1 point on a share nine times in ten, but another choice of orbitals often changes a share by 10 to 60% of itself, and typically moves a centre by 0.1 eV, or by 0.3 for an early metal's d and 0.7 for a metal's p."}, "notes": ["Our DFT code projects the states on free atoms' orbitals, made orthogonal by Löwdin's method, and our own script averages over energy, so counts and shares are approximate.", "A shell's centre is the mean energy of the middle 80% of its filled states, over all its element's atoms, and its marks are the means around their 10% and 90% points. Its count includes its share of the bonds, so a formally empty shell has one too.", "What a shell has below the lowest energy that is counted, as in the 2s bands of N, O and F, is left out, so its count can be short.", "Energies are from the valence-band top, and states are counted down to −12 eV. A shell may have gaps between its marks, so its centre is a mean and needn't be a level. Weight in a distant band can pull a mark far out, and the centre too.", "The shares of the highest filled and the lowest empty state are means over any states that are degenerate with them. Those within 0.3 eV can differ, since a flatter band nearby can outweigh that state.", "The rest of the states lies in shells that aren't named, such as most elements' outer s, or in no orbital, as between the atoms. Most metals' empty p shells aren't projected on, so their neighbours' counts and shares take in part of that weight.", "The empty d shell of Ca is projected on for the shares, and not for the counts.", "The d shells of Ca and La are wide enough to take in part of the neighbours' states, so their weight in the filled states can be too high.", "The f shell of La is empty in the free atom, so its count is mixed in from other states, and its weight in the filled states depends much on the projection.", "r²SCAN puts the empty f levels of La too low, so their share of the lowest empty states can be too high.", "The remaining notes are on the crystal's structure and ground state.", "The gap in r²SCAN is typically 20 to 30% too narrow, by our tests."], "values": {"filled_shells": {"La 5d": {"electrons_per_atom": 1.4, "centre_eV": -3.35, "lower_mark_eV": -9.6, "upper_mark_eV": -0.8}, "La 4f": {"electrons_per_atom": 0.2, "centre_eV": -2.0, "lower_mark_eV": -6.0, "upper_mark_eV": -0.3}, "S 3p": {"electrons_per_atom": 4.6, "centre_eV": -1.28, "lower_mark_eV": -2.3, "upper_mark_eV": -0.3}, "F 2p": {"electrons_per_atom": 5.6, "centre_eV": -4.91, "lower_mark_eV": -5.7, "upper_mark_eV": -4.2}}, "shares_within_0.3_eV_of_the_valence_band_top_percent": {"S 3p": 83, "La 4f": 5, "La 5d": 4, "F 2p": 3, "the rest": 5}, "shares_within_0.3_eV_of_the_conduction_band_bottom_percent": {"La 5d": 68, "La 4f": 20, "F 2p": 3, "S 3p": 1, "the rest": 7}, "shares_of_the_highest_filled_state_percent": {"S 3p": 87, "La 4f": 8, "La 5d": 2, "F 2p": 1, "the rest": 2}, "shares_of_the_lowest_empty_state_percent": {"La 5d": 74, "La 4f": 15, "F 2p": 3, "Ca 3d": 1, "the rest": 8}}, "structure": {"cell": {"a": 3.995, "c": 19.458}, "sites": [["Ca", "2a", 0, 0, 0], ["La", "4e", 0, 0, 0.3482], ["S", "4e", 0, 0, 0.1956], ["F", "8g", 0, 0.5, 0.0675]], "relaxed_in": "r²SCAN", "starting_structure": "a calculated one, made by putting other elements into a structure from the Materials Project or the Crystallography Open Database and relaxing it with the learned potential PET-OMat"}, "ground_state": {"method": "r²SCAN", "program": "our DFT code", "energy_above_hull_meV_per_atom": 5, "magnetic_order": "none"}, "run_times": {"this_property": ["Our DFT code, r²SCAN single point with density of states, 2 runs (9 atoms, 7×7×7 k-mesh, 14×14×14 k-mesh for the density of states): 11 to 12 s each on 16 vCPUs (AMD EPYC).", "Of these, the runs added for the analysis of the shells (methods run: r²SCAN) used 3.2 vCPU-minutes.", "Of these, the runs added for the analysis of the band edges (methods run: r²SCAN) used 2.9 vCPU-minutes.", "A calculation may also rest on runs that weren't added for it."]}}